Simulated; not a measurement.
{"formula": "Ba3YTi2O8", "space_group": "P-1", "property": "refractive index and optical absorption", "method": {"name": "r²SCAN+U by independent particles, moved to HSE06's gap, without excitons, local fields, phonons or spin–orbit coupling", "program": "dft", "known_error": "We have no test on magnets, and in our tests on 54 other crystals with direct gaps over 1.2 eV, it missed the refractive index measured below the gap by 3% on average."}, "notes": ["In a magnet one shift for all transitions is crude, and those within an ion's own shell, which colour many such crystals, are missing.", "HSE06 can hold up moments and open a false gap in a compound that is really a metal, as many with one d electron or a mixed valence are.", "The onsets share the error of HSE06's gap. In our tests on seven magnetic oxides of Ti or V, HSE06's gap was 0.9 to 2.2 eV wider than the measured one.", "The remaining notes are on the crystal's structure and ground state.", "r²SCAN+U can choose the wrong magnetic order, or give one to a crystal that really has none.", "A U can give moments to a compound with one d electron that really has none, as it does the metal SrVO₃, and VO₂, whose ions really pair."], "caution": "The crystal's structure or ground state is in some doubt; see the notes after the results.", "values": {"refractive_index_at_long_wavelengths": 2.24, "electronic_permittivity": 5.01, "refractive_index_at_589_nm": 2.0, "refractive_index_at_589_nm_by_polarisation": {"nearly perpendicular to the ab plane": 1.66, "at 35° from a": 2.07, "at 50° from b": 2.22}, "birefringence_at_long_wavelengths": 0.237, "birefringence_at_589_nm": 0.564, "abbe_number": null, "onset_of_direct_absorption_at_1_per_μm_eV": 1.08, "onset_above_band_gap_eV": 0.08, "onset_of_direct_absorption_at_10_per_μm_eV": 1.42, "direct_absorption_at_589_nm_per_μm": 4.0, "efficiency_of_an_ideal_solar_cell_0.5_μm_thick_by_direct_absorption_percent": 27.9}, "structure": {"cell": {"a": 5.852, "b": 9.111, "c": 9.333, "alpha": 68.36, "beta": 72.28, "gamma": 73.33}, "sites": [["Ba", "1a", 0, 0, 0], ["Ba", "1h", 0.5, 0.5, 0.5], ["Ba", "2i", 0.1549, 0.1749, 0.5081], ["Ba", "2i", 0.3357, 0.3325, 0.9929], ["Y", "2i", 0.2465, 0.752, 0.7544], ["Ti", "2i", 0.0993, 0.581, 0.2364], ["Ti", "2i", 0.409, 0.9083, 0.275], ["O", "2i", 0.0844, 0.5827, 0.7063], ["O", "2i", 0.1108, 0.0695, 0.2338], ["O", "2i", 0.1446, 0.6508, 0.011], ["O", "2i", 0.242, 0.753, 0.2531], ["O", "2i", 0.2822, 0.2327, 0.7654], ["O", "2i", 0.3469, 0.8602, 0.4883], ["O", "2i", 0.3928, 0.4247, 0.2691], ["O", "2i", 0.4275, 0.9156, 0.7963]], "relaxed_in": "r²SCAN+U (U = 1.4 eV on Ti)", "starting_structure": "a calculated one from the Alexandria database"}, "ground_state": {"method": "r²SCAN+U", "program": "dft", "energy_above_hull_meV_per_atom": 40, "magnetic_order": "antiferromagnetic", "kind_of_order_is_decided_in_this_method": false}, "notes_on_the_results": {"notes": ["Every transition is moved up by 0.45 eV, which makes the least direct gap 1.04 eV, as in HSE06. The band gap in HSE06 is 1.00 eV, and without phonons nothing is absorbed between the two.", "The transition across r²SCAN+U's least direct gap is weak: its Kane energy 2|p|²/m is 0.04 eV, as a mean over polarisations. No transition at that point up to 3.0 eV higher has a mean Kane energy of 1 eV.", "Some polarisation reaches 1 per μm at 1.04 eV, and at 1.80 eV all of them do, a spread of 0.76 eV. The first polarisation lies at 42° from c and the last at 45° from b, 55° apart.", "Up to 8 eV, the mean ε₂, smoothed by 0.1 eV, has peaks of 2.5 at 1.5 eV and 3.9 at 5.7 eV.", "Light of 589 nm lies above the direct gap, so the index there is the real part of a complex one, which we haven't tested and which can change fast with the wavelength. The mean index doesn't rise from 656 nm to 486, where it is 2.15 and 2.11, so it has no Abbe number.", "Sunlight (AM1.5G) offers 48.0 mA/cm² above the band gap of 1.00 eV, of which a film 500 nm thick on a mirror, with no reflection at its front, absorbs 42.5. With only the radiative loss of a perfect absorber with that gap, a film's efficiency would be 27.9%.", "The remaining notes are on the crystal's structure and ground state.", "The crystal's relaxation began in space group P-3m1 with 14 atoms in the primitive cell, and didn't keep that symmetry.", "The lowest calculated mixture of competing phases rests on the fitted energy of Ti, with which that metal's compounds are usually off by 0.1 eV for each of its atoms, and seldom by over 0.3. Alloys and other metal-rich compounds of Ti are left out in r²SCAN+U, and one of them might lower the mixture.", "The magnetic order is undecided, since the states that were compared may fill their orbitals differently."]}, "run_times": {"this_property": ["HSE06 single point with band energies, 2 runs (56 atoms, 8 k-points, bands at 4 k-points, spin-polarised): 72 s to 3.5 min each on 32 vCPUs.", "PBEsol+U single point, 2 runs (56 atoms, 4 k-points, spin-polarised): 28 to 42 s each on 4 vCPUs (Intel Xeon).", "PBEsol+U search for the lowest filling of the orbitals (56 atoms, 4 k-points, spin-polarised, light settings): 7.5 min on 4 vCPUs (Intel Xeon).", "r²SCAN+U single point with independent-particle optics (56 atoms, 48 k-points, 524 bands, k·p interpolation between the k-points, spin-polarised): 4.7 min on 16 vCPUs (AMD EPYC).", "r²SCAN+U single point with independent-particle optics, with its SCF unconverged (56 atoms, 48 k-points, 1 k-point for the optics, 193 empty bands, spin-polarised): 17 min on 16 vCPUs (Intel Xeon).", "r²SCAN+U single point with independent-particle optics (56 atoms, 48 k-points, 1 k-point for the optics, 193 empty bands, spin-polarised): 9.6 min on 16 vCPUs (Intel Xeon).", "Together these used 11 vCPU-hours."]}}